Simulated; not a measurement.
{"formula": "K8HI4Br3", "space_group": "R-3m", "property": "Bader charges", "method": {"name": "r²SCAN+rVV10, with Bader's analysis of the density", "program": "our DFT code", "known_error": "In our tests on over 100 crystals, our DFT code's and VASP's mean charges of an element differed by 0.01 e in the median, and by about 0.3 e at most, in perchlorates, where our DFT code's match a calculation with all the electrons."}, "notes": ["A Bader charge is not an oxidation state: in a salt it's usually smaller, and in an alloy it also counts how the atoms share the space.", "Our own script averages the atoms' charges, and gives any maximum of the density on a bond between two like atoms of a non-metal or metalloid to those atoms.", "The values leave out spin–orbit coupling.", "The remaining notes are on the crystal's structure and ground state.", "The gap in r²SCAN+rVV10 is typically 20 to 30% too narrow, by our tests."], "structure": {"cell": {"a": 9.472, "c": 23.308}, "sites": [["K", "6c", 0, 0, 0.2563], ["K", "18h", 0.1612, 0.8388, 0.0747], ["H", "3a", 0, 0, 0], ["I", "3b", 0, 0, 0.5], ["I", "9d", 0.5, 0, 0.5], ["Br", "9e", 0.5, 0, 0]], "relaxed_in": "r²SCAN+rVV10", "starting_structure": "a calculated one from the Alexandria database"}, "values": {"mean_charges_e": {"K": 0.83, "H": -0.81, "I": -0.82, "Br": -0.84}, "mean_basin_volumes_Å3": {"K": 23.1, "H": 31.6, "I": 60.1, "Br": 48.6}}, "ground_state": {"method": "r²SCAN+rVV10", "program": "our DFT code", "energy_above_hull_meV_per_atom": 26, "magnetic_order": "none"}, "run_times": {"this_property": ["Our DFT code, r²SCAN+rVV10 single point with Bader charges (16 atoms, 4×4×4 k-mesh): 43 s on 4 vCPUs (Intel Xeon)."]}}